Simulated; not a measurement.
{"material": "amorphous Ge₀.₇Ga₀.₃O₁.₈₅ on 4H-SiC", "family": "amorphous insulators on GaN and silicon carbide", "design": {"channel": "4H-SiC", "host": "Ge", "guest": "Ga", "share": 0.3, "nitrogen": 0}, "what": "one periodic stack of amorphous Ge₀.₇Ga₀.₃O₁.₈₅ and 4H-SiC(0001), with two interfaces", "formula": "Ga12C120Ge28H24O86Si120", "method": "Quenched from the melt with the learned potential PET-MAD, and partly relaxed in r²SCAN with the channel's inner planes held. The barriers use this stack's line-up, HSE06 edges for the channel, and dielectric-dependent PBE0 edges for the vibrating glass. The channel is two mirrored halves, whose backs are capped with hydrogen and face each other across a gap.", "check_against_measurements": {"summary": "Barriers for holes were compared with 18 photoemission values from three groups, mostly of simple oxides on GaN. A change of insulator within one group's values was 0.63 eV off, against 1.03 eV for predicting no change, but among the metal oxides alone it was hardly better than predicting no change. Barriers for electrons failed the same check (1.6 eV off, no better than no change), and oxynitrides, the interface's own dipole and the other properties are unchecked.", "properties": {"barrier for holes": {"bar": "missed, with an error in a change of 0.63 eV, where 0.5 was allowed and predicting no change gives 1.03", "least_change_taken_as_resolved": "0.65 eV"}}, "failed": {"barrier for electrons": "an error in a change of 1.63 eV, against a bar of 0.50 and 1.60 for predicting no change"}}, "known_limit": "Against 12 measured cases on GaN and SiC, ten of this method's conduction edges were within about 0.8 eV, as often high as low. MgO's was about 3 eV too low, and that of an oxide of Al and Ti 1.5 eV too high. So a change in the barrier for electrons between insulators was no better than predicting none.", "caveats": ["By our own rule, a cell is partly crystallised if its cations' strongest Bragg peak is over half a perfect crystal's. Glassy ones have 0.15 to 0.4 of it, and some lie between.", "The hybrid's gaps of these glasses can miss those of real films by about 2 eV either way. Silica's is 9.9 eV against a measured 8.9 (Afanas'ev and Stesmans, 2000), and MgO's barriers on GaN are 2.3 eV for holes and 0.1 for electrons, against a measured 1.2 and 2.8 (Supardan and colleagues, 2019)."], "quench_ps": 13.8, "partly_crystallised": false, "strongest_bragg_peak_of_the_cations": 0.236, "barriers_ev": {"electrons": -0.548, "holes": 3.545}, "r2scan_gap_at_one_k_point_ev": 0.775, "largest_force_left_ev_angstrom": 0.291, "structure_from_learned_potential": {"lattice_angstrom": [[9.228, 5.328, 0.0], [-9.228, 5.328, 0.0], [0.0, 0.0, 47.596]], "sites_fractional": [["Si", 0.998, 0.5028, 0.5756], ["Si", 0.1695, 0.8359, 0.577], ["Si", 0.0004, 0.0022, 0.5752], ["Si", 0.1612, 0.335, 0.5764], ["Si", 0.3324, 0.6695, 0.5778], ["Si", 0.3306, 0.1698, 0.5747], ["Si", 0.5044, 0.505, 0.5757], ["Si", 0.6695, 0.8368, 0.5767], ["Si", 0.5001, 0.0057, 0.5774], ["Si", 0.6639, 0.3357, 0.5759], ["Si", 0.8342, 0.6717, 0.5752], ["Si", 0.8373, 0.1725, 0.576], ["C", 0.1673, 0.6691, 0.5629], ["C", 0.3335, 0.0034, 0.5625], ["C", 0.1643, 0.1694, 0.5624], ["C", 0.3335, 0.5019, 0.5642], ["C", 0.5013, 0.8366, 0.5643], ["C", 0.4986, 0.3357, 0.5621], ["C", 0.6681, 0.6712, 0.5619], ["C", 0.8342, 0.0031, 0.5625], ["C", 0.668, 0.1702, 0.5635], ["C", 0.831, 0.5029, 0.5626], ["C", 0.0026, 0.8362, 0.5627], ["C", 0.9999, 0.3377, 0.5617], ["Si", 0.1671, 0.6672, 0.5234], ["Si", 0.3333, 0.0002, 0.5232], ["Si", 0.1659, 0.167, 0.5229], ["Si", 0.3331, 0.5004, 0.5237], ["Si", 0.5002, 0.8339, 0.5239], ["Si", 0.4998, 0.3337, 0.5228], ["Si", 0.6668, 0.6676, 0.5228], ["Si", 0.8331, 0.0003, 0.5231], ["Si", 0.6668, 0.1671, 0.5235], ["Si", 0.8328, 0.5004, 0.5231], ["Si", 0.0007, 0.8337, 0.5231], ["Si", 0.0001, 0.3341, 0.5228], ["C", 0.1667, 0.5, 0.5098], ["C", 0.3333, 0.8333, 0.5098], ["C", 0.1667, 1.0, 0.5098], ["C", 0.3333, 0.3333, 0.5098], ["C", 0.5, 0.6667, 0.5098], ["C", 0.5, 0.1667, 0.5098], ["C", 0.6667, 0.5, 0.5098], ["C", 0.8333, 0.8333, 0.5098], ["C", 0.6667, 1.0, 0.5098], ["C", 0.8333, 0.3333, 0.5098], ["C", 0.0, 0.6667, 0.5098], ["C", 0.0, 0.1667, 0.5098], ["Si", 0.1667, 0.5, 0.47], ["Si", 0.3333, 0.8333, 0.47], ["Si", 0.1667, 1.0, 0.47], ["Si", 0.3333, 0.3333, 0.47], ["Si", 0.5, 0.6667, 0.47], ["Si", 0.5, 0.1667, 0.47], ["Si", 0.6667, 0.5, 0.47], ["Si", 0.8333, 0.8333, 0.47], ["Si", 0.6667, 1.0, 0.47], ["Si", 0.8333, 0.3333, 0.47], ["Si", 0.0, 0.6667, 0.47], ["Si", 0.0, 0.1667, 0.47], ["C", 0.1667, 0.6667, 0.4567], ["C", 0.3333, 0.0, 0.4567], ["C", 0.1667, 0.1667, 0.4567], ["C", 0.3333, 0.5, 0.4567], ["C", 0.5, 0.8333, 0.4567], ["C", 0.5, 0.3333, 0.4567], ["C", 0.6667, 0.6667, 0.4567], ["C", 0.8333, 0.0, 0.4567], ["C", 0.6667, 0.1667, 0.4567], ["C", 0.8333, 0.5, 0.4567], ["C", 0.0, 0.8333, 0.4567], ["C", 0.0, 0.3333, 0.4567], ["Si", 0.1667, 0.6667, 0.4171], ["Si", 0.3333, 0.0, 0.4171], ["Si", 0.1667, 0.1667, 0.4171], ["Si", 0.3333, 0.5, 0.4171], ["Si", 0.5, 0.8333, 0.4171], ["Si", 0.5, 0.3333, 0.4171], ["Si", 0.6667, 0.6667, 0.4171], ["Si", 0.8333, 0.0, 0.4171], ["Si", 0.6667, 0.1667, 0.4171], ["Si", 0.8333, 0.5, 0.4171], ["Si", 0.0, 0.8333, 0.4171], ["Si", 0.0, 0.3333, 0.4171], ["C", 1.0, 0.5, 0.404], ["C", 0.1667, 0.8333, 0.404], ["C", 0.0, 0.0, 0.404], ["C", 0.1667, 0.3333, 0.404], ["C", 0.3333, 0.6667, 0.404], ["C", 0.3333, 0.1667, 0.404], ["C", 0.5, 0.5, 0.404], ["C", 0.6667, 0.8333, 0.404], ["C", 0.5, 1.0, 0.404], ["C", 0.6667, 0.3333, 0.404], ["C", 0.8333, 0.6667, 0.404], ["C", 0.8333, 0.1667, 0.404], ["Si", 1.0, 0.5, 0.3642], ["Si", 0.1667, 0.8333, 0.3642], ["Si", 0.0, 0.0, 0.3642], ["Si", 0.1667, 0.3333, 0.3642], ["Si", 0.3333, 0.6667, 0.3642], ["Si", 0.3333, 0.1667, 0.3642], ["Si", 0.5, 0.5, 0.3642], ["Si", 0.6667, 0.8333, 0.3642], ["Si", 0.5, 1.0, 0.3642], ["Si", 0.6667, 0.3333, 0.3642], ["Si", 0.8333, 0.6667, 0.3642], ["Si", 0.8333, 0.1667, 0.3642], ["C", 0.1667, 0.6667, 0.3509], ["C", 0.3333, 0.0, 0.3509], ["C", 0.1667, 0.1667, 0.3509], ["C", 0.3333, 0.5, 0.3509], ["C", 0.5, 0.8333, 0.3509], ["C", 0.5, 0.3333, 0.3509], ["C", 0.6667, 0.6667, 0.3509], ["C", 0.8333, 0.0, 0.3509], ["C", 0.6667, 0.1667, 0.3509], ["C", 0.8333, 0.5, 0.3509], ["C", 0.0, 0.8333, 0.3509], ["C", 0.0, 0.3333, 0.3509], ["H", 0.1667, 0.6667, 0.3284], ["H", 0.3333, 0.0, 0.3284], ["H", 0.1667, 0.1667, 0.3284], ["H", 0.3333, 0.5, 0.3284], ["H", 0.5, 0.8333, 0.3284], ["H", 0.5, 0.3333, 0.3284], ["H", 0.6667, 0.6667, 0.3284], ["H", 0.8333, 0.0, 0.3284], ["H", 0.6667, 0.1667, 0.3284], ["H", 0.8333, 0.5, 0.3284], ["H", 0.0, 0.8333, 0.3284], ["H", 0.0, 0.3333, 0.3284], ["Si", 0.0006, 0.5013, 0.0002], ["Si", 0.1605, 0.8305, 0.0012], ["Si", 0.0, 0.0001, 0.0001], ["Si", 0.1675, 0.3397, 0.9985], ["Si", 0.3356, 0.6708, 0.0006], ["Si", 0.3331, 0.1691, 0.0013], ["Si", 0.5046, 0.5012, 0.9994], ["Si", 0.6678, 0.8349, 0.9998], ["Si", 0.4949, 0.0046, 0.9982], ["Si", 0.6676, 0.3341, 0.0013], ["Si", 0.8333, 0.668, 0.0011], ["Si", 0.833, 0.1653, 0.9991], ["C", 0.1667, 0.6672, 0.0139], ["C", 0.3296, 0.9994, 0.0133], ["C", 0.1655, 0.1709, 0.0123], ["C", 0.3368, 0.5023, 0.0124], ["C", 0.5008, 0.8392, 0.0121], ["C", 0.5009, 0.3347, 0.014], ["C", 0.6665, 0.668, 0.0135], ["C", 0.8343, 0.001, 0.0132], ["C", 0.6654, 0.1657, 0.0124], ["C", 0.8349, 0.5016, 0.0137], ["C", 0.9977, 0.8343, 0.0141], ["C", 0.999, 0.3334, 0.0127], ["Si", 0.1666, 0.6666, 0.0531], ["Si", 0.3332, 0.9997, 0.0529], ["Si", 0.1661, 0.1679, 0.0525], ["Si", 0.334, 0.5001, 0.0524], ["Si", 0.5002, 0.8349, 0.0523], ["Si", 0.5001, 0.3338, 0.0532], ["Si", 0.6664, 0.6669, 0.0529], ["Si", 0.8337, 0.0002, 0.0527], ["Si", 0.6662, 0.1659, 0.0525], ["Si", 0.8339, 0.5003, 0.0531], ["Si", 0.9993, 0.8335, 0.0533], ["Si", 0.9998, 0.3331, 0.0525], ["C", 0.1667, 0.5, 0.066], ["C", 0.3333, 0.8333, 0.066], ["C", 0.1667, 1.0, 0.066], ["C", 0.3333, 0.3333, 0.066], ["C", 0.5, 0.6667, 0.066], ["C", 0.5, 0.1667, 0.066], ["C", 0.6667, 0.5, 0.066], ["C", 0.8333, 0.8333, 0.066], ["C", 0.6667, 1.0, 0.066], ["C", 0.8333, 0.3333, 0.066], ["C", 0.0, 0.6667, 0.066], ["C", 0.0, 0.1667, 0.066], ["Si", 0.1667, 0.5, 0.1058], ["Si", 0.3333, 0.8333, 0.1058], ["Si", 0.1667, 1.0, 0.1058], ["Si", 0.3333, 0.3333, 0.1058], ["Si", 0.5, 0.6667, 0.1058], ["Si", 0.5, 0.1667, 0.1058], ["Si", 0.6667, 0.5, 0.1058], ["Si", 0.8333, 0.8333, 0.1058], ["Si", 0.6667, 1.0, 0.1058], ["Si", 0.8333, 0.3333, 0.1058], ["Si", 0.0, 0.6667, 0.1058], ["Si", 0.0, 0.1667, 0.1058], ["C", 0.1667, 0.6667, 0.1191], ["C", 0.3333, 0.0, 0.1191], ["C", 0.1667, 0.1667, 0.1191], ["C", 0.3333, 0.5, 0.1191], ["C", 0.5, 0.8333, 0.1191], ["C", 0.5, 0.3333, 0.1191], ["C", 0.6667, 0.6667, 0.1191], ["C", 0.8333, 0.0, 0.1191], ["C", 0.6667, 0.1667, 0.1191], ["C", 0.8333, 0.5, 0.1191], ["C", 0.0, 0.8333, 0.1191], ["C", 0.0, 0.3333, 0.1191], ["Si", 0.1667, 0.6667, 0.1587], ["Si", 0.3333, 0.0, 0.1587], ["Si", 0.1667, 0.1667, 0.1587], ["Si", 0.3333, 0.5, 0.1587], ["Si", 0.5, 0.8333, 0.1587], ["Si", 0.5, 0.3333, 0.1587], ["Si", 0.6667, 0.6667, 0.1587], ["Si", 0.8333, 0.0, 0.1587], ["Si", 0.6667, 0.1667, 0.1587], ["Si", 0.8333, 0.5, 0.1587], ["Si", 0.0, 0.8333, 0.1587], ["Si", 0.0, 0.3333, 0.1587], ["C", 1.0, 0.5, 0.1718], ["C", 0.1667, 0.8333, 0.1718], ["C", 0.0, 0.0, 0.1718], ["C", 0.1667, 0.3333, 0.1718], ["C", 0.3333, 0.6667, 0.1718], ["C", 0.3333, 0.1667, 0.1718], ["C", 0.5, 0.5, 0.1718], ["C", 0.6667, 0.8333, 0.1718], ["C", 0.5, 1.0, 0.1718], ["C", 0.6667, 0.3333, 0.1718], ["C", 0.8333, 0.6667, 0.1718], ["C", 0.8333, 0.1667, 0.1718], ["Si", 1.0, 0.5, 0.2116], ["Si", 0.1667, 0.8333, 0.2116], ["Si", 0.0, 0.0, 0.2116], ["Si", 0.1667, 0.3333, 0.2116], ["Si", 0.3333, 0.6667, 0.2116], ["Si", 0.3333, 0.1667, 0.2116], ["Si", 0.5, 0.5, 0.2116], ["Si", 0.6667, 0.8333, 0.2116], ["Si", 0.5, 1.0, 0.2116], ["Si", 0.6667, 0.3333, 0.2116], ["Si", 0.8333, 0.6667, 0.2116], ["Si", 0.8333, 0.1667, 0.2116], ["C", 0.1667, 0.6667, 0.2249], ["C", 0.3333, 0.0, 0.2249], ["C", 0.1667, 0.1667, 0.2249], ["C", 0.3333, 0.5, 0.2249], ["C", 0.5, 0.8333, 0.2249], ["C", 0.5, 0.3333, 0.2249], ["C", 0.6667, 0.6667, 0.2249], ["C", 0.8333, 0.0, 0.2249], ["C", 0.6667, 0.1667, 0.2249], ["C", 0.8333, 0.5, 0.2249], ["C", 0.0, 0.8333, 0.2249], ["C", 0.0, 0.3333, 0.2249], ["H", 0.1667, 0.6667, 0.2473], ["H", 0.3333, 0.0, 0.2473], ["H", 0.1667, 0.1667, 0.2473], ["H", 0.3333, 0.5, 0.2473], ["H", 0.5, 0.8333, 0.2473], ["H", 0.5, 0.3333, 0.2473], ["H", 0.6667, 0.6667, 0.2473], ["H", 0.8333, 0.0, 0.2473], ["H", 0.6667, 0.1667, 0.2473], ["H", 0.8333, 0.5, 0.2473], ["H", 0.0, 0.8333, 0.2473], ["H", 0.0, 0.3333, 0.2473], ["O", 0.4479, 0.6871, 0.881], ["Ge", 0.8442, 0.8446, 0.6267], ["O", 0.2838, 0.0579, 0.6593], ["O", 0.0678, 0.0888, 0.779], ["O", 0.9486, 0.8431, 0.9147], ["Ge", 0.6835, 0.5005, 0.951], ["O", 0.4724, 0.2244, 0.9171], ["Ge", 0.0629, 0.8938, 0.9438], ["O", 0.3956, 0.9547, 0.8197], ["O", 0.5832, 0.4727, 0.7552], ["Ge", 0.2345, 0.5875, 0.7969], ["O", 0.4171, 0.8874, 0.906], ["O", 0.014, 0.5064, 0.9657], ["O", 0.1661, 0.3127, 0.7501], ["Ga", 0.6098, 0.0808, 0.8292], ["Ga", 0.0732, 0.7076, 0.841], ["Ge", 0.5089, 0.3363, 0.7833], ["O", 0.9996, 0.9879, 0.9654], ["O", 0.3832, 0.655, 0.8196], ["Ge", 0.459, 0.95, 0.6925], ["O", 0.7546, 0.2647, 0.8285], ["O", 0.148, 0.1513, 0.8848], ["O", 0.3943, 0.0496, 0.7109], ["Ge", 0.2941, 0.1317, 0.7176], ["O", 0.8021, 0.935, 0.8087], ["O", 0.5269, 0.5158, 0.6098], ["Ga", 0.7502, 0.9928, 0.9441], ["Ge", 0.7209, 0.9299, 0.7744], ["Ge", 0.3306, 0.0131, 0.8497], ["O", 0.3653, 0.221, 0.7512], ["Ge", 0.7468, 0.7421, 0.6867], ["O", 0.1718, 0.3662, 0.964], ["O", 0.7551, 0.4923, 0.6559], ["O", 0.4445, 0.3561, 0.6531], ["Ga", 0.3739, 0.3948, 0.7392], ["O", 0.3352, 0.6709, 0.6117], ["O", 0.1789, 0.8393, 0.6111], ["O", 0.6546, 0.3415, 0.6102], ["O", 0.086, 0.6117, 0.6626], ["O", 0.8346, 0.6856, 0.6098], ["O", 0.3241, 0.6607, 0.7655], ["O", 0.7489, 0.8907, 0.7034], ["O", 0.3634, 0.3682, 0.7935], ["O", 0.7754, 0.6548, 0.7151], ["O", 0.6447, 0.0741, 0.6891], ["O", 0.1226, 0.6621, 0.804], ["Ge", 0.803, 0.0588, 0.6871], ["Ge", 0.1739, 0.5241, 0.9505], ["Ga", 0.0059, 0.9918, 0.8142], ["O", 0.1199, 0.4022, 0.7995], ["O", 0.6597, 0.7555, 0.7625], ["O", 0.1033, 0.0412, 0.7224], ["Ge", 0.7331, 0.4155, 0.8361], ["O", 0.3231, 0.1677, 0.6091], ["Ga", 0.3348, 0.9688, 0.6322], ["O", 0.4833, 0.0195, 0.9632], ["O", 0.6892, 0.8374, 0.6113], ["O", 0.8507, 0.1824, 0.6098], ["O", 0.2777, 0.5281, 0.6688], ["O", 0.5277, 0.1798, 0.7862], ["O", 0.6711, 0.3442, 0.967], ["O", 0.2022, 0.6758, 0.8616], ["Ge", 0.6127, 0.4498, 0.6325], ["Ge", 0.2351, 0.2395, 0.8546], ["O", 0.4285, 0.8213, 0.7183], ["O", 0.9945, 0.9968, 0.6104], ["Ge", 0.1711, 0.2746, 0.7894], ["O", 0.8308, 0.1548, 0.9649], ["O", 0.7013, 0.1921, 0.9024], ["O", 0.9144, 0.92, 0.8541], ["O", 0.9949, 0.5036, 0.6091], ["Ga", 0.0441, 0.9543, 0.8846], ["O", 0.3382, 0.4221, 0.8593], ["Ge", 0.3026, 0.709, 0.892], ["O", 0.8812, 0.8109, 0.6607], ["Ge", 0.6372, 0.3158, 0.8991], ["O", 0.3322, 0.1703, 0.9674], ["O", 0.5907, 0.6271, 0.6684], ["O", 0.1337, 0.2142, 0.6567], ["Ge", 0.5955, 0.0057, 0.8912], ["O", 0.8437, 0.0699, 0.7536], ["O", 0.0782, 0.8683, 0.8147], ["Ga", 0.0834, 0.7847, 0.7808], ["O", 0.1432, 0.3222, 0.6104], ["O", 0.2627, 0.9024, 0.7637], ["O", 0.671, 0.835, 0.9659], ["O", 0.3437, 0.1744, 0.8395], ["O", 0.327, 0.6694, 0.9664], ["O", 0.1368, 0.8172, 0.9671], ["Ge", 0.423, 0.9914, 0.7818], ["O", 0.8299, 0.6593, 0.9663], ["Ge", 0.0201, 0.138, 0.737], ["Ge", 0.9898, 0.2167, 0.6351], ["O", 0.5285, 0.5015, 0.9649], ["O", 0.1865, 0.57, 0.9154], ["O", 0.1655, 0.895, 0.8659], ["O", 0.8983, 0.6983, 0.7687], ["O", 0.5845, 0.9688, 0.7873], ["O", 0.4173, 0.5606, 0.7201], ["O", 0.855, 0.0477, 0.653], ["O", 0.9561, 0.1933, 0.7068], ["Ge", 0.3904, 0.0897, 0.9423], ["O", 0.6407, 0.4447, 0.8086], ["O", 0.4943, 0.0169, 0.6111], ["O", 0.724, 0.4868, 0.9166], ["O", 0.5027, 0.0702, 0.8647], ["O", 0.1319, 0.5368, 0.7194], ["O", 0.657, 0.9679, 0.854], ["Ge", 0.7404, 0.6529, 0.7508], ["O", 0.6185, 0.3697, 0.8658], ["O", 0.3431, 0.3066, 0.703], ["O", 0.6269, 0.6772, 0.8435], ["O", 0.9513, 0.3338, 0.6586], ["O", 0.3739, 0.8602, 0.6609], ["O", 0.886, 0.5747, 0.8457], ["Ga", 0.2639, 0.6664, 0.6455], ["Ge", 0.4378, 0.6008, 0.8493], ["Ge", 0.2748, 0.1986, 0.6429], ["O", 0.7107, 0.9532, 0.908], ["Ga", 0.0906, 0.4594, 0.6841], ["O", 0.2262, 0.9837, 0.9244], ["Ge", 0.7369, 0.8626, 0.8441], ["Ga", 0.4143, 0.4802, 0.6795], ["O", 0.1074, 0.1885, 0.8268], ["Ge", 0.3124, 0.6433, 0.7288], ["Ga", 0.9149, 0.4903, 0.6427]]}, "structure_after_r2scan": {"lattice_angstrom": [[9.228, 5.328, 0.0], [-9.228, 5.328, 0.0], [0.0, 0.0, 47.596]], "sites_fractional": [["Si", 0.9991, 0.5004, 0.5756], ["Si", 0.1695, 0.8334, 0.577], ["Si", 0.9995, 0.9994, 0.5745], ["Si", 0.1624, 0.3325, 0.5759], ["Si", 0.3328, 0.6656, 0.5768], ["Si", 0.3308, 0.1653, 0.575], ["Si", 0.505, 0.502, 0.5756], ["Si", 0.6687, 0.8334, 0.5762], ["Si", 0.5007, 0.0028, 0.577], ["Si", 0.6654, 0.3328, 0.5752], ["Si", 0.8332, 0.6686, 0.5749], ["Si", 0.8367, 0.1688, 0.5753], ["C", 0.1673, 0.667, 0.563], ["C", 0.3336, 0.0004, 0.5626], ["C", 0.1654, 0.1669, 0.5626], ["C", 0.3342, 0.4988, 0.5639], ["C", 0.501, 0.8342, 0.564], ["C", 0.4982, 0.3322, 0.5625], ["C", 0.6673, 0.6681, 0.5617], ["C", 0.8335, 0.0002, 0.5621], ["C", 0.6681, 0.1672, 0.5632], ["C", 0.8322, 0.5009, 0.5627], ["C", 0.0025, 0.8337, 0.5629], ["C", 0.0003, 0.3354, 0.5617], ["Si", 0.1669, 0.6669, 0.5233], ["Si", 0.3333, 0.9997, 0.5231], ["Si", 0.1663, 0.1666, 0.5229], ["Si", 0.3334, 0.4997, 0.5235], ["Si", 0.5003, 0.8335, 0.5237], ["Si", 0.4995, 0.3329, 0.5229], ["Si", 0.6666, 0.667, 0.5227], ["Si", 0.833, 0.9998, 0.5228], ["Si", 0.6668, 0.1666, 0.5232], ["Si", 0.8331, 0.5002, 0.523], ["Si", 0.0007, 0.8332, 0.523], ["Si", 0.0002, 0.3339, 0.5227], ["C", 0.1667, 0.5, 0.5098], ["C", 0.3333, 0.8333, 0.5098], ["C", 0.1667, 1.0, 0.5098], ["C", 0.3333, 0.3333, 0.5098], ["C", 0.5, 0.6667, 0.5098], ["C", 0.5, 0.1667, 0.5098], ["C", 0.6667, 0.5, 0.5098], ["C", 0.8333, 0.8333, 0.5098], ["C", 0.6667, 1.0, 0.5098], ["C", 0.8333, 0.3333, 0.5098], ["C", 0.0, 0.6667, 0.5098], ["C", 0.0, 0.1667, 0.5098], ["Si", 0.1667, 0.5, 0.47], ["Si", 0.3333, 0.8333, 0.47], ["Si", 0.1667, 1.0, 0.47], ["Si", 0.3333, 0.3333, 0.47], ["Si", 0.5, 0.6667, 0.47], ["Si", 0.5, 0.1667, 0.47], ["Si", 0.6667, 0.5, 0.47], ["Si", 0.8333, 0.8333, 0.47], ["Si", 0.6667, 1.0, 0.47], ["Si", 0.8333, 0.3333, 0.47], ["Si", 0.0, 0.6667, 0.47], ["Si", 0.0, 0.1667, 0.47], ["C", 0.1667, 0.6667, 0.4567], ["C", 0.3333, 0.0, 0.4567], ["C", 0.1667, 0.1667, 0.4567], ["C", 0.3333, 0.5, 0.4567], ["C", 0.5, 0.8333, 0.4567], ["C", 0.5, 0.3333, 0.4567], ["C", 0.6667, 0.6667, 0.4567], ["C", 0.8333, 0.0, 0.4567], ["C", 0.6667, 0.1667, 0.4567], ["C", 0.8333, 0.5, 0.4567], ["C", 0.0, 0.8333, 0.4567], ["C", 0.0, 0.3333, 0.4567], ["Si", 0.1667, 0.6667, 0.4171], ["Si", 0.3333, 0.0, 0.4171], ["Si", 0.1667, 0.1667, 0.4171], ["Si", 0.3333, 0.5, 0.4171], ["Si", 0.5, 0.8333, 0.4171], ["Si", 0.5, 0.3333, 0.4171], ["Si", 0.6667, 0.6667, 0.4171], ["Si", 0.8333, 0.0, 0.4171], ["Si", 0.6667, 0.1667, 0.4171], ["Si", 0.8333, 0.5, 0.4171], ["Si", 0.0, 0.8333, 0.4171], ["Si", 0.0, 0.3333, 0.4171], ["C", 1.0, 0.5, 0.404], ["C", 0.1667, 0.8333, 0.404], ["C", 0.0, 0.0, 0.404], ["C", 0.1667, 0.3333, 0.404], ["C", 0.3333, 0.6667, 0.404], ["C", 0.3333, 0.1667, 0.404], ["C", 0.5, 0.5, 0.404], ["C", 0.6667, 0.8333, 0.404], ["C", 0.5, 1.0, 0.404], ["C", 0.6667, 0.3333, 0.404], ["C", 0.8333, 0.6667, 0.404], ["C", 0.8333, 0.1667, 0.404], ["Si", 1.0, 0.5, 0.3642], ["Si", 0.1667, 0.8333, 0.3642], ["Si", 0.0, 0.0, 0.3642], ["Si", 0.1667, 0.3333, 0.3642], ["Si", 0.3333, 0.6667, 0.3642], ["Si", 0.3333, 0.1667, 0.3642], ["Si", 0.5, 0.5, 0.3642], ["Si", 0.6667, 0.8333, 0.3642], ["Si", 0.5, 1.0, 0.3642], ["Si", 0.6667, 0.3333, 0.3642], ["Si", 0.8333, 0.6667, 0.3642], ["Si", 0.8333, 0.1667, 0.3642], ["C", 0.1667, 0.6667, 0.3509], ["C", 0.3333, 0.0, 0.3509], ["C", 0.1667, 0.1667, 0.3509], ["C", 0.3333, 0.5, 0.3509], ["C", 0.5, 0.8333, 0.3509], ["C", 0.5, 0.3333, 0.3509], ["C", 0.6667, 0.6667, 0.3509], ["C", 0.8333, 0.0, 0.3509], ["C", 0.6667, 0.1667, 0.3509], ["C", 0.8333, 0.5, 0.3509], ["C", 0.0, 0.8333, 0.3509], ["C", 0.0, 0.3333, 0.3509], ["H", 0.1667, 0.6667, 0.3284], ["H", 0.3333, 0.0, 0.3284], ["H", 0.1667, 0.1667, 0.3284], ["H", 0.3333, 0.5, 0.3284], ["H", 0.5, 0.8333, 0.3284], ["H", 0.5, 0.3333, 0.3284], ["H", 0.6667, 0.6667, 0.3284], ["H", 0.8333, 0.0, 0.3284], ["H", 0.6667, 0.1667, 0.3284], ["H", 0.8333, 0.5, 0.3284], ["H", 0.0, 0.8333, 0.3284], ["H", 0.0, 0.3333, 0.3284], ["Si", 0.0006, 0.4995, 0.9999], ["Si", 0.1603, 0.8286, 0.0018], ["Si", 0.9965, 0.9976, 0.0004], ["Si", 0.1664, 0.3369, 0.999], ["Si", 0.3341, 0.6688, 0.0006], ["Si", 0.3319, 0.168, 0.001], ["Si", 0.5021, 0.5002, 0.9999], ["Si", 0.6652, 0.832, 0.0001], ["Si", 0.4941, 0.0028, 0.998], ["Si", 0.6663, 0.3327, 0.001], ["Si", 0.8319, 0.6665, 0.0013], ["Si", 0.8343, 0.1646, 0.9992], ["C", 0.166, 0.6657, 0.0139], ["C", 0.329, 0.9987, 0.0131], ["C", 0.1635, 0.1676, 0.0119], ["C", 0.3351, 0.5007, 0.0127], ["C", 0.4993, 0.8373, 0.0119], ["C", 0.4993, 0.3329, 0.0138], ["C", 0.6656, 0.6663, 0.0137], ["C", 0.8326, 0.9987, 0.0135], ["C", 0.6654, 0.1649, 0.0118], ["C", 0.8343, 0.5002, 0.0132], ["C", 0.9969, 0.8332, 0.0139], ["C", 0.9988, 0.3327, 0.0129], ["Si", 0.1665, 0.6662, 0.0532], ["Si", 0.3331, 0.9996, 0.0529], ["Si", 0.1656, 0.1671, 0.0526], ["Si", 0.3338, 0.4999, 0.0527], ["Si", 0.4998, 0.8346, 0.0524], ["Si", 0.4998, 0.3334, 0.0531], ["Si", 0.6663, 0.6665, 0.0531], ["Si", 0.8334, 0.9998, 0.0529], ["Si", 0.6662, 0.1658, 0.0523], ["Si", 0.8338, 0.4999, 0.053], ["Si", 0.9989, 0.8333, 0.0534], ["Si", 0.9997, 0.3331, 0.0526], ["C", 0.1667, 0.5, 0.066], ["C", 0.3333, 0.8333, 0.066], ["C", 0.1667, 1.0, 0.066], ["C", 0.3333, 0.3333, 0.066], ["C", 0.5, 0.6667, 0.066], ["C", 0.5, 0.1667, 0.066], ["C", 0.6667, 0.5, 0.066], ["C", 0.8333, 0.8333, 0.066], ["C", 0.6667, 1.0, 0.066], ["C", 0.8333, 0.3333, 0.066], ["C", 0.0, 0.6667, 0.066], ["C", 0.0, 0.1667, 0.066], ["Si", 0.1667, 0.5, 0.1058], ["Si", 0.3333, 0.8333, 0.1058], ["Si", 0.1667, 1.0, 0.1058], ["Si", 0.3333, 0.3333, 0.1058], ["Si", 0.5, 0.6667, 0.1058], ["Si", 0.5, 0.1667, 0.1058], ["Si", 0.6667, 0.5, 0.1058], ["Si", 0.8333, 0.8333, 0.1058], ["Si", 0.6667, 1.0, 0.1058], ["Si", 0.8333, 0.3333, 0.1058], ["Si", 0.0, 0.6667, 0.1058], ["Si", 0.0, 0.1667, 0.1058], ["C", 0.1667, 0.6667, 0.1191], ["C", 0.3333, 0.0, 0.1191], ["C", 0.1667, 0.1667, 0.1191], ["C", 0.3333, 0.5, 0.1191], ["C", 0.5, 0.8333, 0.1191], ["C", 0.5, 0.3333, 0.1191], ["C", 0.6667, 0.6667, 0.1191], ["C", 0.8333, 0.0, 0.1191], ["C", 0.6667, 0.1667, 0.1191], ["C", 0.8333, 0.5, 0.1191], ["C", 0.0, 0.8333, 0.1191], ["C", 0.0, 0.3333, 0.1191], ["Si", 0.1667, 0.6667, 0.1587], ["Si", 0.3333, 0.0, 0.1587], ["Si", 0.1667, 0.1667, 0.1587], ["Si", 0.3333, 0.5, 0.1587], ["Si", 0.5, 0.8333, 0.1587], ["Si", 0.5, 0.3333, 0.1587], ["Si", 0.6667, 0.6667, 0.1587], ["Si", 0.8333, 0.0, 0.1587], ["Si", 0.6667, 0.1667, 0.1587], ["Si", 0.8333, 0.5, 0.1587], ["Si", 0.0, 0.8333, 0.1587], ["Si", 0.0, 0.3333, 0.1587], ["C", 1.0, 0.5, 0.1718], ["C", 0.1667, 0.8333, 0.1718], ["C", 0.0, 0.0, 0.1718], ["C", 0.1667, 0.3333, 0.1718], ["C", 0.3333, 0.6667, 0.1718], ["C", 0.3333, 0.1667, 0.1718], ["C", 0.5, 0.5, 0.1718], ["C", 0.6667, 0.8333, 0.1718], ["C", 0.5, 1.0, 0.1718], ["C", 0.6667, 0.3333, 0.1718], ["C", 0.8333, 0.6667, 0.1718], ["C", 0.8333, 0.1667, 0.1718], ["Si", 1.0, 0.5, 0.2116], ["Si", 0.1667, 0.8333, 0.2116], ["Si", 0.0, 0.0, 0.2116], ["Si", 0.1667, 0.3333, 0.2116], ["Si", 0.3333, 0.6667, 0.2116], ["Si", 0.3333, 0.1667, 0.2116], ["Si", 0.5, 0.5, 0.2116], ["Si", 0.6667, 0.8333, 0.2116], ["Si", 0.5, 1.0, 0.2116], ["Si", 0.6667, 0.3333, 0.2116], ["Si", 0.8333, 0.6667, 0.2116], ["Si", 0.8333, 0.1667, 0.2116], ["C", 0.1667, 0.6667, 0.2249], ["C", 0.3333, 0.0, 0.2249], ["C", 0.1667, 0.1667, 0.2249], ["C", 0.3333, 0.5, 0.2249], ["C", 0.5, 0.8333, 0.2249], ["C", 0.5, 0.3333, 0.2249], ["C", 0.6667, 0.6667, 0.2249], ["C", 0.8333, 0.0, 0.2249], ["C", 0.6667, 0.1667, 0.2249], ["C", 0.8333, 0.5, 0.2249], ["C", 0.0, 0.8333, 0.2249], ["C", 0.0, 0.3333, 0.2249], ["H", 0.1667, 0.6667, 0.2473], ["H", 0.3333, 0.0, 0.2473], ["H", 0.1667, 0.1667, 0.2473], ["H", 0.3333, 0.5, 0.2473], ["H", 0.5, 0.8333, 0.2473], ["H", 0.5, 0.3333, 0.2473], ["H", 0.6667, 0.6667, 0.2473], ["H", 0.8333, 0.0, 0.2473], ["H", 0.6667, 0.1667, 0.2473], ["H", 0.8333, 0.5, 0.2473], ["H", 0.0, 0.8333, 0.2473], ["H", 0.0, 0.3333, 0.2473], ["O", 0.4724, 0.6571, 0.8836], ["Ge", 0.8419, 0.8427, 0.6267], ["O", 0.2997, 0.0558, 0.6619], ["O", 0.1301, 0.0297, 0.7805], ["O", 0.9529, 0.8215, 0.9134], ["Ge", 0.6779, 0.5021, 0.9518], ["O", 0.4601, 0.1966, 0.9136], ["Ge", 0.0499, 0.8727, 0.9445], ["O", 0.4614, 0.9546, 0.8216], ["O", 0.6651, 0.4394, 0.7533], ["Ge", 0.2783, 0.5436, 0.7962], ["O", 0.4255, 0.8548, 0.9113], ["O", 0.0158, 0.5024, 0.9652], ["O", 0.1753, 0.2481, 0.7487], ["Ga", 0.6628, 0.0474, 0.8354], ["Ga", 0.1094, 0.6631, 0.8388], ["Ge", 0.573, 0.3208, 0.7811], ["O", 0.9832, 0.9768, 0.964], ["O", 0.4253, 0.6229, 0.8197], ["Ge", 0.4555, 0.8979, 0.6917], ["O", 0.7873, 0.2336, 0.8298], ["O", 0.1679, 0.1281, 0.8839], ["O", 0.3392, 0.9434, 0.7078], ["Ge", 0.2952, 0.082, 0.7038], ["O", 0.847, 0.8792, 0.8068], ["O", 0.5282, 0.5087, 0.61], ["Ga", 0.8027, 0.9875, 0.9473], ["Ge", 0.7623, 0.886, 0.7739], ["Ge", 0.379, 0.9911, 0.8523], ["O", 0.4017, 0.1734, 0.735], ["Ge", 0.7717, 0.7214, 0.6864], ["O", 0.1721, 0.3579, 0.9643], ["O", 0.7677, 0.4844, 0.6554], ["O", 0.4609, 0.345, 0.652], ["Ga", 0.3693, 0.3227, 0.7343], ["O", 0.3373, 0.6638, 0.6105], ["O", 0.1782, 0.8369, 0.6115], ["O", 0.66, 0.3368, 0.6096], ["O", 0.0975, 0.5865, 0.664], ["O", 0.829, 0.68, 0.6097], ["O", 0.3612, 0.6195, 0.7645], ["O", 0.7693, 0.8679, 0.7037], ["O", 0.4043, 0.3213, 0.7812], ["O", 0.8236, 0.6414, 0.7127], ["O", 0.6392, 0.0347, 0.6903], ["O", 0.1573, 0.6089, 0.8027], ["Ge", 0.7998, 0.0261, 0.686], ["Ge", 0.1749, 0.5145, 0.9508], ["Ga", 0.0549, 0.946, 0.8151], ["O", 0.175, 0.3575, 0.7984], ["O", 0.7042, 0.7144, 0.7608], ["O", 0.1054, 0.9981, 0.7146], ["Ge", 0.7655, 0.3821, 0.8382], ["O", 0.3207, 0.1512, 0.6099], ["Ga", 0.3388, 0.9505, 0.6324], ["O", 0.4771, 0.0163, 0.963], ["O", 0.6863, 0.8314, 0.6108], ["O", 0.8492, 0.1741, 0.6093], ["O", 0.2936, 0.5066, 0.6678], ["O", 0.5761, 0.1579, 0.7789], ["O", 0.6679, 0.3451, 0.9665], ["O", 0.2476, 0.6602, 0.8607], ["Ge", 0.6293, 0.4531, 0.6312], ["Ge", 0.2717, 0.2121, 0.8551], ["O", 0.4499, 0.7618, 0.713], ["O", 0.9908, 0.9949, 0.6098], ["Ge", 0.2076, 0.2171, 0.7868], ["O", 0.843, 0.1527, 0.9653], ["O", 0.7003, 0.1816, 0.9135], ["O", 0.9606, 0.8763, 0.8528], ["O", 0.0009, 0.5024, 0.6093], ["Ga", 0.0864, 0.932, 0.8859], ["O", 0.3698, 0.3956, 0.8585], ["Ge", 0.3288, 0.684, 0.8934], ["O", 0.895, 0.8036, 0.659], ["Ge", 0.6416, 0.303, 0.9031], ["O", 0.3288, 0.1712, 0.9668], ["O", 0.6083, 0.6101, 0.6695], ["O", 0.1265, 0.1842, 0.6543], ["Ge", 0.605, 0.9957, 0.9032], ["O", 0.8946, 0.032, 0.7559], ["O", 0.129, 0.8212, 0.8161], ["Ga", 0.1396, 0.7517, 0.7804], ["O", 0.145, 0.3182, 0.6102], ["O", 0.3227, 0.8655, 0.7665], ["O", 0.6707, 0.8309, 0.9662], ["O", 0.3937, 0.1546, 0.8434], ["O", 0.3251, 0.6636, 0.9662], ["O", 0.1331, 0.81, 0.9677], ["Ge", 0.4836, 0.9711, 0.783], ["O", 0.83, 0.6605, 0.9659], ["Ge", 0.0317, 0.0969, 0.7296], ["Ge", 0.9897, 0.1967, 0.6327], ["O", 0.5241, 0.5027, 0.9652], ["O", 0.1946, 0.5481, 0.915], ["O", 0.2163, 0.881, 0.869], ["O", 0.9609, 0.6803, 0.766], ["O", 0.6307, 0.9324, 0.7858], ["O", 0.4404, 0.5081, 0.7209], ["O", 0.8474, 0.0235, 0.6512], ["O", 0.9517, 0.163, 0.7054], ["Ge", 0.3823, 0.0843, 0.9427], ["O", 0.6678, 0.4097, 0.8115], ["O", 0.4979, 0.0137, 0.6109], ["O", 0.7045, 0.4791, 0.9169], ["O", 0.5471, 0.0306, 0.8691], ["O", 0.1552, 0.488, 0.7197], ["O", 0.7087, 0.9261, 0.852], ["Ge", 0.7981, 0.6242, 0.7488], ["O", 0.6533, 0.3401, 0.8678], ["O", 0.3111, 0.2638, 0.6959], ["O", 0.6611, 0.6392, 0.8469], ["O", 0.9581, 0.313, 0.6579], ["O", 0.3825, 0.8347, 0.658], ["O", 0.9236, 0.538, 0.8465], ["Ga", 0.2706, 0.6402, 0.6448], ["Ge", 0.4744, 0.5778, 0.8515], ["Ge", 0.2849, 0.1946, 0.6431], ["O", 0.7395, 0.9556, 0.9112], ["Ga", 0.1046, 0.4312, 0.6831], ["O", 0.2163, 0.9727, 0.9255], ["Ge", 0.7824, 0.8221, 0.8426], ["Ga", 0.4301, 0.4587, 0.6796], ["O", 0.1547, 0.1485, 0.8257], ["Ge", 0.3369, 0.5948, 0.7282], ["Ga", 0.924, 0.4727, 0.6434]]}, "definitions": "The barrier for holes is the channel's valence edge less the insulator's, and that for electrons is the insulator's conduction edge less the channel's. By our own rule, the glass's valence edge passes over one filled level for every 20 anions, which in oxides usually puts it 0.2 to 0.7 eV under the highest, and with nitrogen can put it further. Its conduction edge passes over up to as many empty levels that are spread over fewer than ten atoms.", "run_times": ["r²SCAN and HSE06 on the channel's crystal (8 atoms): 8 s on 16 vCPUs (Intel Xeon).", "melt, quench and vibrations of the glass with PET-MAD, 6 runs (114 atoms): 1,743 to 1,894 s each on 4 vCPUs (AMD EPYC).", "r²SCAN relaxation of the glass in the DFT code, 6 runs (114 atoms): 150 to 1,273 s each on 16 vCPUs (Intel Xeon).", "levels of the glass in the DFT code, once with HSE06 and twice with dielectric-dependent PBE0, 6 runs (114 atoms): 797 to 2,028 s each on 16 vCPUs (AMD EPYC, Intel Xeon).", "melt and quench of the insulator on the channel with PET-MAD, 10 runs (294 atoms): 966 to 7,443 s each on 16 vCPUs (AMD EPYC, Intel Xeon).", "r²SCAN relaxation of the stack in the DFT code, 10 runs (390 atoms): 240 to 1,177 s each on 16 vCPUs (Intel Xeon)."]}